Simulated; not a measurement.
{"title": "A matched pair for the selective deposition of Ru: Ru(PhEt)(Et-chd), with pyridine as the inhibitor, on Cu(111) and on SiOCH", "precursor": "Ru(PhEt)(Et-chd) [(1-ethyl-1,4-cyclohexadiene)(ethylbenzene)ruthenium]", "inhibitor": "pyridine", "co-reactant": "H₂ [hydrogen]", "series": ["Selective deposition: each precursor, after pyridine, on two surfaces. The first is bare Cu(111), and the second is methylated amorphous SiO₂ (a model of SiOCH), with 2.8 Si–CH₃ and 1.4 OH per nm²", "Selective deposition: Ru(PhEt)(Et-chd) [(1-ethyl-1,4-cyclohexadiene)(ethylbenzene)ruthenium], after each inhibitor, on two surfaces. The first is bare Cu(111), and the second is methylated amorphous SiO₂ (a model of SiOCH), with 2.8 Si–CH₃ and 1.4 OH per nm²"], "method": "Plane-wave PAW DFT, on periodic slabs. Learned potentials quenched any glass and proposed the poses and paths, and r²SCAN+rVV10 refined the lowest, so it gives the structures, bond lengths and charges. The other functionals' energies are single points on those structures, with hybrids only where the slab has a gap. A lower pose or path may exist, and only a few sorts of first reaction were searched. On a layer those were up to three sorts at what is left of the surface, and one attack on the inhibitor.", "known_errors": "Such calculations failed our test of whether they predict a measured selectivity. A kinetic rule, which we fixed beforehand, turned their energies into a call of growth on one surface, on the other, or with no selectivity. It was right for 22 of 50 published cases (44%), where always saying “no selectivity” is right for 25. Of the 25 selective cases it got 6 and had 3 backwards, and it called 9 of the other 25 selective. Where all the functionals agreed it was right for 19 of 38. On 24 further cases it got 11, as does that same guess. This tests the slabs, the energies and that rule together, and says nothing of any one energy's accuracy. The simpler comparisons of rates that are given here weren't tested themselves, and neither they nor the methods' agreement should be read as a forecast of whether or where a film grows. Each surface is one small, ideal patch, which is taken to stay as it is. A rate is that of the most reactive site that was found, however scarce, so a face with few such sites can seem as reactive as one with many. Steps, grain boundaries, dirt, later reactions, the precursor's decomposition in the gas and the growth of nuclei are left out, so a ratio of first steps' rates isn't a film's selectivity. This method's transition states missed our check against measurements: r²SCAN+rVV10 put 18 of 19, mostly of small molecules on silicon and metals, lower against the gas than experiments do, and was off by 0.38 eV on average (76% of their mean size, or 3.7 decades in a rate at 250 °C), and rev-vdW-DF2 by 0.30 eV (59%). A second check judged r²SCAN+rVV10's mean errors by pass marks that we fixed beforehand. Its measurements are mostly of small molecules, and its desorptions mostly of weakly bound ones, near 200 K. The 55 free-energy barriers to desorption from metals were 22% off, mostly too high, which passes, but is no better than guessing one value for all (rev-vdW-DF2 was 30% off, mostly too low, and misses). Without Au and Ag r²SCAN+rVV10's error is 32%, which would miss. The 31 on bare oxides and graphite were 18% off, which passes (rev-vdW-DF2 was 29% off, and misses). The 20 prefactors of desorption were 1.5 decades off, mostly too high, which only just passes, but is no better than guessing one value for all. The 16 free-energy barriers to a first reaction on metals were 26% off, mostly too low, which misses (rev-vdW-DF2 was 26% off, mostly too low, and misses). The 14 free-energy barriers to a layer's decomposition on metals were 51% off, mostly too high, which misses, and is no better than guessing one value for all (rev-vdW-DF2 was 50% off, and misses). The worst was four times too high, in a perfect layer that left its fragments no free site, and 3 more layers gave no value. The 10 chances that a precursor reacts at a collision were 4.2 decades off, too high in 8, which misses, and is no better than guessing one value for all (rev-vdW-DF2 was 4.0 decades off, too high in 8, and misses). About half of those references are our estimates from the dose that saturates a face, whereas the calculation is for its best site. The 12 chances that H₂ or CH₄ reacts at a collision with a metal were 1.6 decades off, too high in 12, which passes (rev-vdW-DF2 was 1.0 decades off, too high in 10, and passes). The 43 full layers' densities were 27% off, which misses. On metals the outcome was right for 42 of 43 molecules that react on heating, and 18 of 27 that leave whole, which misses. Another 5 of its slowest cases hadn't ended. No rate was checked for a precursor of Mo, Ru or Hf, on a native oxide, or for any precursor on a layer. The SiOCH slab may not be in its lowest form. ", "definitions": "Energies are electronic ones, in eV, with no zero-point term. A binding energy, a top and a reaction energy count from the surface and the molecule apart, and are negative where they lie lower. A reaction's top is its highest saddle, or what stands in for one, and its products may lie higher still. Its barrier is that top above the whole molecule's bound state, as it's given. No barrier was searched between that state and the gas or a path's start, so the desorption barrier is taken as the binding's size. A reaction's values are those of the site where its path was followed, and its product may lie lower at another. A table of the fastest reaction's rates takes each method's own fastest at each temperature. But on a layer each reaction's way in from the gas was followed too, and gives the top where it's the harder step. A layer's loss counts from the intact layer, with any co-reactant apart. It's that of one of the better-held molecules, so a weaker one may go sooner, and the last ones later. A method that has no value for it is given r²SCAN+rVV10's in the fates. Those and the uptakes are a freshly dosed layer's, before any co-reactant. A star marks what is bound to the surface, and ·H a molecule or ligand that has taken up a hydrogen.", "rates": {"about": "Rates are by transition-state theory, from each named method's energies on r²SCAN+rVV10's structures, with a value for each temperature. The spread is the range of the methods' logarithms. rev-vdW-DF2 and optB88-vdW are close kin, so their agreement shows little. Gases are ideal, with their translation, rigid rotation, symmetry number and spin. Calculated vibrations are r²SCAN+rVV10's harmonic ones, of the whole molecule and of the surface's light atoms that it engages. A small imaginary one counts as real, and any under 50 cm⁻¹ is raised to that. Vibrations from the clean face are r²SCAN+rVV10's harmonic ones for the same sort of state without the inhibitor, so they leave out any entropy that crowding takes. Estimated vibrations come from a rule of ours, which turns a gas's rigid motions into soft vibrations and is fitted to calculated ones, so their prefactors are only typical ones. On 919 calculated states, most of them outside that fit, it misses the free energy's thermal part by 12% on average (about 13-fold in a rate at 280 °C), and by far more with bulky ligands, so it's shifted to match a like calculated state where there is one. For a bulky precursor that is bonded or reacting on an insulator's layer, that shift instead comes from fits of ours to how tightly its structure is held, made on about 4,000 calculated states. With each face left out in turn, they miss those states' thermal part by 5% on average (about threefold in a rate at 250 °C). They're less sure in the most crowded states, and at a top that is no saddle. On a conductor's layer the same fits are used, and are less sure, since they were made on insulators. They're corrected there by half of their mean miss on the clean face, for that precursor or else for others. Every site is taken to cover 0.2 nm², to match the calculated one, to ignore its neighbours and to trap each molecule that strikes it while it's empty. Desorption follows from that by detailed balance. “At once” marks a constant over kT/h, about 10¹³ s⁻¹, where this theory fails and no spread is given. A reaction's rate is how fast an unreacted site is converted for good, if that were its only reaction. A product can fall back until its by-product leaves, or until a further step uses it up, which is assumed to take a second. Only the time that a site spends unreacted is counted, so a rate can exceed that step's. A layer's group that leaves as a molecule counts as lost only once it's in the gas. An H atom that splits off an arriving molecule on a metal is assumed not to return. The rate includes the wait for a molecule, so it can't exceed the collisions, and methods that all reach that limit may still differ on the barrier. Tunnelling, other conformers and a weakly bound molecule's free gliding are left out, so the spread isn't the whole error. These are single steps on an ideal face, and not rates of growth.", "celsius": [150, 250, 350], "pressures_Pa": {"precursor": 10, "inhibitor": 100, "co-reactant": 100}}, "surfaces": {"Cu(111)": {"is": "bare Cu(111)", "work_function_eV": {"r²SCAN+rVV10": 4.94}}, "SiOCH": {"is": "methylated amorphous SiO₂ (a model of SiOCH), with 2.8 Si–CH₃ and 1.4 OH per nm²", "note": "This is one patch of 1.5 nm² of one glass, whose sites differ from each other and from other patches'. It has strained small rings, and hollows about 5 Å deep. Its methyls are all on top, where a real low-k film also has them inside, and often pores.", "slab's_band_edges_from_the_vacuum_eV": {"r²SCAN+rVV10": {"highest_filled": -7.73, "lowest_empty": -1.43}, "HSE06-D3(BJ)": {"highest_filled": -8.57, "lowest_empty": -1.24}}}}, "precursor_on_the_clean_surfaces": {"Cu(111)": {"cell": "1.48 nm², 108 atoms before the gas, 3×3 k-points and 510 eV", "whole_molecule": {"held_by": "no bond or hydrogen bond, going by distances", "shortest_distances_Å": {"its H to the face's Cu": 1.99}, "bader_charge_of_the_bound_molecule_e": 0.04, "binding_energy_eV": {"r²SCAN+rVV10": -1.29, "rev-vdW-DF2": -0.93, "optB88-vdW": -1.11, "spread": "0.36 eV (28%)"}, "vibrations": "calculated", "desorption": {"log10_prefactor_per_second_at_250_C": 17.7, "log10_rate_constant_per_second": {"r²SCAN+rVV10": [2.9, 5.8, 7.7], "rev-vdW-DF2": [7.2, 9.3, 10.6], "optB88-vdW": [5.1, 7.5, 9.1], "spread": [4.3, 3.5, 2.9]}}}, "fastest_reaction_by_r²SCAN+rVV10_at_250_C": {"equation": "Ru(PhEt)(Et-chd) → Ru(PhEt)* + Et-chd*", "doubts": ["Some of these results are doubtful; see the notes after them."], "sort": "scission of its Ru–Et-chd bond", "lengths_at_its_top_Å": {"Ru–C, parting": 2.18}, "bader_charge_of_the_gas's_atoms_at_its_end_e": 0.18, "reaction_energy_eV": {"r²SCAN+rVV10": -1.99, "rev-vdW-DF2": -1.41, "optB88-vdW": -1.74, "spread": "0.58 eV (29%)"}, "vibrations": "calculated", "log10_prefactor_per_second_at_250_C": 14.5, "notes_on_the_results": {"doubts": ["One of its bonds parts where no saddle was located, so its saddle is that of another stage.", "Its saddle is very loose, or another motion's."]}}, "other_reactions": [{"equation": "Ru(PhEt)(Et-chd) → Ru(Et-chd)* + PhEt*", "doubts": ["Some of these results are doubtful; see the notes after them."], "r²SCAN+rVV10": {"reaction_energy_eV": -1.65}, "notes_on_the_results": {"doubts": ["Its saddle is very loose, or another motion's."]}}, {"equation": "Ru(PhEt)(Et-chd) → C₁₆H₂₁Ru* + H*, by C–H scission", "doubts": ["Some of these results are doubtful; see the notes after them."], "r²SCAN+rVV10": {"reaction_energy_eV": -0.73}, "notes_on_the_results": {"doubts": ["Another proposed path, which might be lower, came to nothing in DFT."]}}, {"equation": "Ru(PhEt)(Et-chd) → RuC₈H₁₂* + C₈H₁₀*", "doubts": ["Its top is the highest structure on the lowest way through all that DFT's search calculated, and may be no true saddle.", "Some of these results are doubtful; see the notes after them."], "r²SCAN+rVV10": {"reaction_energy_eV": -1.7}, "notes_on_the_results": {"doubts": ["Its reaction energy is that of a lower form of the product, to which no way was calculated."]}}]}}, "inhibitor_on_the_clean_surfaces": {"Cu(111)": {"cell": "0.88 nm², 64 atoms before the gas, 4×4 k-points and 510 eV", "whole_molecule": {"held_by": "1 bond between its N and the face's Cu", "shortest_distances_Å": {"its N to the face's Cu": 2.07}, "bader_charge_of_the_bound_molecule_e": 0.04, "binding_energy_eV": {"r²SCAN+rVV10": -0.98, "rev-vdW-DF2": -0.78, "optB88-vdW": -0.84, "spread": "0.20 eV (20%)"}, "vibrations": "calculated", "desorption": {"log10_rate_constant_per_second": {"r²SCAN+rVV10": [6.1, 8.1, 9.4], "rev-vdW-DF2": [8.5, 10.0, 11.0], "optB88-vdW": [7.7, 9.4, 10.5], "spread": [2.4, 1.6]}}}, "fastest_reaction_by_r²SCAN+rVV10_at_250_C": {"equation": "pyridine → C₅H₄N* + H*, by C–H scission", "doubts": ["Some of these results are doubtful; see the notes after them."], "sort": "scission of one of its C–H bonds", "lengths_at_its_top_Å": {"C–H, parting": 1.57}, "bader_charge_of_the_gas's_atoms_at_its_end_e": -0.69, "reaction_energy_eV": {"r²SCAN+rVV10": -0.76, "rev-vdW-DF2": -0.35, "optB88-vdW": -0.32, "spread": "0.44 eV (58%)"}, "vibrations": "calculated", "log10_prefactor_per_second_at_250_C": 12.6, "notes_on_the_results": {"doubts": ["By r²SCAN+rVV10 at 250 °C its H could return within a second, so its rate holds only if that H is carried off."]}}}, "SiOCH": {"cell": "1.45 nm², 109 atoms before the gas, 1×1 k-points and 540 eV", "whole_molecule": {"held_by": "1 hydrogen bond between its N and the face's H", "shortest_distances_Å": {"its N to the face's H": 1.63}, "bader_charge_of_the_bound_molecule_e": 0.08, "binding_energy_eV": {"r²SCAN+rVV10": -0.84, "rev-vdW-DF2": -0.81, "optB88-vdW": -0.98, "HSE06-D3(BJ)": -0.92, "ωB97M-V": -0.82, "spread": "0.17 eV (20%)"}, "vibrations": "calculated", "desorption": {"log10_prefactor_per_second_at_250_C": 16.6, "log10_rate_constant_per_second": {"r²SCAN+rVV10": [7.7, 9.4, 10.6], "rev-vdW-DF2": [8.1, 9.7, 10.8], "optB88-vdW": [6.1, 8.1, 9.4], "HSE06-D3(BJ)": [6.7, 8.6, 9.9], "ωB97M-V": [8.0, 9.6, 10.7], "spread": [2.0, 1.6, 1.4]}}}, "reactions": "None was found, of the sorts that are searched."}}, "inhibitor_layers": {"Cu(111)": {"form": "a layer of C₅H₄N from pyridine, held by N–Cu and C–Cu bonds (pyridine → C₅H₄N* + ½ H₂)", "molecules_in_the_cell": 7, "molecules_per_nm2": 4.7, "height_Å": 5.3, "bonds_to_the_face": {"C–Cu": {"for_each_molecule": 1.7, "mean_Å": 2.06}, "N–Cu": {"for_each_molecule": 1.0, "mean_Å": 2.0}}, "share_of_the_face_hidden_from_above": 0.95, "widest_opening_from_above_Å": 1.0, "widest_opening_with_one_missing_Å": 2.7, "energy_of_adding_the_first_eV": {"r²SCAN+rVV10": -0.44, "rev-vdW-DF2": -0.2, "optB88-vdW": -0.22, "spread": "0.24 eV (55%)"}, "loss_by_H₂": {"equation": "C₅H₄N* + H₂ → pyridine + H*", "reaction_energy_with_the_by_product_in_the_gas_eV": {"r²SCAN+rVV10": -0.02, "rev-vdW-DF2": -0.15, "optB88-vdW": 0.01, "spread": "0.16 eV"}, "vibrations": "calculated", "log10_rate_per_molecule_per_second": {"r²SCAN+rVV10": [-3.8, -2.4, -1.3], "rev-vdW-DF2": [-5.6, -3.7, -2.5], "optB88-vdW": [-6.6, -4.6, -3.2], "spread": [2.8, 2.2]}, "notes_on_the_results": {"doubts": ["This is of H₂'s binding. No bound state of the whole molecule was found."]}}, "notes_on_the_results": {"doubts": ["At 200 °C, with the inhibitor at 100 Pa and what it gives off at 0.1 Pa, this layer's free energy is about 0.8 eV a cell above that of a layer of 2 molecules, by r²SCAN+rVV10 and a lone molecule's thermal terms. So it would fill only with more of the inhibitor, or less of that gas."]}}, "SiOCH": {"no_layer": "No layer was built, since by r²SCAN+rVV10 the whole molecule leaves within a second even at 100 °C, and no reaction that was found would leave a lasting product within an hour at 1 kPa and up to 400 °C."}}, "precursor_on_a_full_layer": {"Cu(111)": {"note": "These take the layer as given, though r²SCAN+rVV10 doesn't show it to stay at 350 °C.", "cell": "1.48 nm², with 178 atoms in the slab and its layer, 2×2 k-points and a cutoff of 510 eV", "not_searched": ["The clean face's reaction Ru(PhEt)(Et-chd) → RuC₈H₁₂* + C₈H₁₀* wasn't searched here.", "The clean face's reaction Ru(PhEt)(Et-chd) → C₁₆H₂₁Ru* + H*, by C–H scission wasn't searched here.", "The products of scission of its Ru–PhEt bond didn't keep their bonds as DFT relaxed them."], "whole_molecule": {"held_by": "no bond or hydrogen bond, going by distances", "shortest_distances_Å": {"its H to an inhibitor's C": 2.61}, "height_of_its_Ru_above_the_undisturbed_layer's_highest_heavy_atom_Å": 3.9, "bader_charge_of_the_bound_molecule_e": 0.0, "binding_energy_eV": {"r²SCAN+rVV10": -0.71, "rev-vdW-DF2": -0.6, "optB88-vdW": -0.91, "spread": "0.31 eV (44%)"}, "vibrations": "estimated", "desorption": {"log10_rate_constant_per_second": {"r²SCAN+rVV10": [11.9, "at once", "at once"], "rev-vdW-DF2": ["at once", "at once", "at once"], "optB88-vdW": [9.6, 11.4, 12.7]}}}}}, "precursor_on_a_layer_with_one_molecule_missing": {"Cu(111)": {"note": "These take the layer as given, though r²SCAN+rVV10 doesn't show it to stay at 350 °C.", "cell": "1.48 nm², with 168 atoms in the slab and its layer, 2×2 k-points and a cutoff of 510 eV", "not_searched": ["The clean face's reaction Ru(PhEt)(Et-chd) → RuC₈H₁₂* + C₈H₁₀* wasn't searched here.", "The clean face's reaction Ru(PhEt)(Et-chd) → C₁₆H₂₁Ru* + H*, by C–H scission wasn't searched here.", "The products of scission of its Ru–PhEt bond didn't keep their bonds as DFT relaxed them."], "whole_molecule": {"held_by": "no bond or hydrogen bond, going by distances", "shortest_distances_Å": {"its H to an inhibitor's H": 2.02}, "height_of_its_Ru_above_the_undisturbed_layer's_highest_heavy_atom_Å": 2.7, "bader_charge_of_the_bound_molecule_e": 0.0, "binding_energy_eV": {"r²SCAN+rVV10": -0.93, "rev-vdW-DF2": -0.8, "optB88-vdW": -1.16, "spread": "0.36 eV (39%)"}, "vibrations": "estimated", "desorption": {"log10_prefactor_per_second_at_250_C": 19.1, "log10_rate_constant_per_second": {"r²SCAN+rVV10": [9.3, 11.2, 12.4], "rev-vdW-DF2": [12.4, "at once"], "optB88-vdW": [6.6, 9.0, 10.6]}}}}}, "comparison": {"about": "These are calculated steps on ideal slabs, and no forecast of whether or where a film grows, even where the methods agree. A rule that we built on such steps called 22 of 50 published cases of selective deposition rightly (44%), where always saying “no selectivity” gets 25. What follows comes from the same states as the rates above. The precursor's uptake is how often an empty site gains it for at least a second. Where the bound molecule stays that long, every collision is assumed to count, less any that a calculated saddle before that state turns back. Otherwise it's the collisions times the chance of its likeliest reaction that leaves its central atom there. It has a range where a product can fall back or carry that atom off, or where the whole molecule, if it ignored its neighbours, would fill most sites but leaves within a second, as the further step that uses that state up takes a second or no time. Where r²SCAN+rVV10 has a by-product leave within that second, its calculated exit is the further step, and gives no range. By our own criterion the inhibitor stays where a lone molecule takes the layer's form within 100 s at 100 Pa, and then can't return to the gas within a second. A form that loses an H to a metal, or an acidic one to a bare metallic nitride's N or a metal's adsorbed O (whose hop to the metal is assumed), stays instead unless it's over 0.2 eV uphill in free energy, with that H adsorbed or gone as H₂ at 0.1 Pa, and always where we lack the H's energy. The layer is then taken to be complete, unless heat removes one of its molecules, or takes one over the top of a scission on a metal (other than a β hydrogen's), within a second, which may only thin it, and the precursor then has no rate. Nor has it where a form that wouldn't last crosses such a top, or loses one of two fragments other than H, sooner than it returns to the gas. Otherwise, where no form stays the surface is taken to be clean, though a few molecules may still break there, and where only another form does, whose layer wasn't calculated, the precursor has no rate. A layer is full by our own cut-off on what a further molecule gains, and a missing molecule's site is as it was before the inhibitor came. Further bonds, cross-links and reactions of a molecule's leftover ligands are left out, and only a few sorts of loss were searched. A form that has given off a by-product is assumed not to return, though on a hydroxylated oxide it might, by taking a neighbouring OH's proton.", "the_inhibitor's_fate": {"Cu(111)": {"note": "These leave out its decomposition, which has no calculated rate.", "r²SCAN+rVV10": ["stays but may not fill its layer", "stays only if its by-product can't return", "doesn't stay"], "rev-vdW-DF2": ["doesn't stay", "doesn't stay", "doesn't stay"], "optB88-vdW": ["doesn't stay", "doesn't stay", "doesn't stay"]}, "SiOCH": {"r²SCAN+rVV10": ["doesn't stay", "doesn't stay", "doesn't stay"], "rev-vdW-DF2": ["doesn't stay", "doesn't stay", "doesn't stay"], "optB88-vdW": ["doesn't stay", "doesn't stay", "doesn't stay"], "HSE06-D3(BJ)": ["doesn't stay", "doesn't stay", "doesn't stay"], "ωB97M-V": ["doesn't stay", "doesn't stay", "doesn't stay"]}}, "log10_of_the_precursor's_uptake_on_Cu(111)_over_that_on_SiOCH": {"without the inhibitor": {"r²SCAN+rVV10": ["11.5 to 13.6", "10.0 to 14.1", "8.8 to 14.5"], "rev-vdW-DF2": ["8.1 to 10.7", "6.4 to 11.0", "5.4 to 11.5"], "optB88-vdW": ["7.3 to 9.3", "6.5 to 10.7", "5.1 to 10.8"], "spread": [4.3, 3.6, 3.7]}}, "at_250_C": {"the inhibitor": "By r²SCAN+rVV10, on Cu(111) the inhibitor stays only if its by-product can't return, and on SiOCH it doesn't stay. On Cu(111) the layer's form lasts only if the H that it loses is carried off. On Cu(111) H₂ removes a better-held molecule of the layer in about 10^2 s (C₅H₄N* + H₂ → pyridine + H*, +0.0 eV). What that leaves can differ from the calculated gap. On Cu(111) the full layer's free energy is about 1.2 eV a cell above that of the clean face, with its by-product at 0.1 Pa, so it may not fill. On Cu(111) no rate is given for the layer's loss by heat. By rev-vdW-DF2 and optB88-vdW, on Cu(111) it doesn't stay.", "without the inhibitor": "By r²SCAN+rVV10, on Cu(111) the precursor is taken up by reacting (Ru(PhEt)(Et-chd) → Ru(PhEt)* + Et-chd*), at about 10^3 s⁻¹. On Cu(111) part of that reaction's way has no calculated top, so the rate may be too high. On SiOCH the precursor is taken up by reacting (O–H* + Ru(PhEt)(Et-chd) → O–Ru(PhEt)(Et-chd·H)* (one of its paths)), at under 10^-10 s⁻¹, or at about 10^-7 s⁻¹ if the product of another path (O–H* + Ru(PhEt)(Et-chd) → O–Ru(Et-chd)(PhEt·H)*), which can fall back, is used up at once. On SiOCH that reaction may have an easier way than the one that is given, so the rate may be too low. On SiOCH the uptake leaves out one more reaction, which has no sound top, and is probably slower. Its calculated uptake is at least tenfold faster on Cu(111) by all 3 methods."}}, "run_times": {"about": "Measured hours of all the calculations that this pair draws on, most of which other records share. A card is a GPU.", "programs": ["dft", "dft", "PET-MAD-S 1.6.0", "simple-dftd3 1.7"], "r²SCAN+rVV10": {"core_hours": 3770.83, "card_hours": 0.97}, "rev-vdW-DF2": {"core_hours": 298.62}, "optB88-vdW": {"core_hours": 429.23}, "HSE06-D3(BJ)": {"core_hours": 0.05, "card_hours": 0.08}, "ωB97M-V": {"core_hours": 0.11, "card_hours": 0.18}, "searches, and other runs": {"core_hours": 859.94, "card_hours": 0.21}}}